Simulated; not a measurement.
{"formula": "VRh3Al2", "space_group": "P4/mmm", "property": "altermagnetism and spin splitting", "method": {"name": "r²SCAN", "program": "dft", "known_error": "Its classing of a given order agreed with a second analysis for all 137 antiferromagnets in our tests, so it is as sure as the calculated order and structure."}, "notes": ["In the calculated order, spins are opposed in half of the V–V pairs at 2.88 Å and in half at 4.08 Å. The real crystal's pattern can be another.", "The remaining notes are on the crystal's structure and ground state.", "r²SCAN can give a metal moments that are too large, or that the real one lacks, and can choose the wrong order."], "caution": "The crystal's structure or ground state is in some doubt; see the notes after the results.", "structure": {"cell": {"a": 2.882, "c": 9.668}, "sites": [["V", "1a", 0, 0, 0], ["Rh", "1d", 0.5, 0.5, 0.5], ["Rh", "2h", 0.5, 0.5, 0.1793], ["Al", "2g", 0, 0, 0.3386]], "relaxed_in": "r²SCAN", "starting_structure": "a calculated one from the Alexandria database"}, "values": {"is_altermagnet": false, "largest_spin_moment_within_a_sphere_μB": 1.15}, "ground_state": {"method": "r²SCAN", "program": "dft", "energy_above_hull_meV_per_atom": 24, "magnetic_order": "antiferromagnetic"}, "notes_on_the_results": {"notes": ["It isn't an altermagnet, since a translation takes one spin's atoms to the other's, which makes the two spins' bands the same at every k-point. None of the orders that were searched is one.", "The remaining notes are on the crystal's structure and ground state.", "In its magnetic order, a distortion shifts atoms by up to 0.04 Å, which is averaged out in the structure that is given."]}}